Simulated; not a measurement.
{"formula": "Hf2Co2Ir2GaAl", "space_group": "P-4m2", "property": "surface energy and work function", "of": {"face": "(0 0 1)", "terminations": ["HfGa, with CoIr at 1.56 Å beneath it as cut", "CoIr, with HfAl at 1.54 Å beneath it as cut"]}, "method": {"name": "r²SCAN on a slab", "program": "dft", "known_error": "In our r²SCAN tests on four faces of Fe and Ni, work functions were 0.25 to 1.0 eV too low, and Fe's mean surface energy matched measurement; other magnets' are untested."}, "notes": ["The slab was started in the crystal's magnetic order, and no other was tried at the face.", "The surface stress is rough: in our test on one face of a metal, it went from 0.8 to 1.9 N/m with the mesh and the thickness.", "The moments are sizes, for each element's outermost atoms, however deep those lie. Each is within a sphere whose radius is about 0.4 of its atom's shortest bond, so a change in that bond at the face changes the value by that alone.", "The cut breaks 10.4 Co–Ga (2.68 Å), 10.4 Co–Ir (3.12 Å), 10.4 Hf–Co (2.68 Å), 10.4 Hf–Ir (2.69 Å), 10.4 Ir–Ga (2.69 Å), 5.2 Hf–Al (3.10 Å) and 5.2 Hf–Ga (3.10 Å) bonds per nm², for the two new faces together.", "The slab's two sides differ, so its energy and stress are their means, and any pair of numbers is in the order of the terminations.", "The slab is bare and stoichiometric. A learned potential (PET-OMat) chose its cut and starting positions, from which r²SCAN relaxed it, with its middle held. A reconstruction may have been missed, and no other thickness was tried.", "The values leave out spin–orbit coupling.", "The remaining notes are on the crystal's structure and ground state.", "r²SCAN can give a metal moments that are too large, or that the real one lacks, and can choose the wrong order."], "structure": {"cell": {"a": 4.378, "c": 6.197}, "sites": [["Hf", "1a", 0, 0, 0], ["Hf", "1c", 0.5, 0.5, 0.5], ["Co", "2g", 0, 0.5, 0.2505], ["Ir", "2g", 0, 0.5, 0.7469], ["Ga", "1b", 0.5, 0.5, 0], ["Al", "1d", 0, 0, 0.5]], "relaxed_in": "r²SCAN", "starting_structure": "a calculated one from the Open Quantum Materials Database", "slab": {"atoms": 16, "thickness_A": 12.4, "surface_cell": {"a": 4.38, "b": 4.38, "gamma": 90.0}}}, "values": {"mean_surface_energy_J_per_m2": 2.56, "work_function_eV": [3.64, 4.39], "mean_tensile_surface_stress_averaged_over_directions_N_per_m": 3.6, "outer_atoms_move_out_from_slab_middle_A": [{"Hf": -0.01, "Ga": -0.02}, {"Ir": -0.1, "Co": -0.07}], "moment_within_spheres_of_topmost_atoms_μB": [{"Co": 1.48}, {"Co": 1.77}], "their_moment_within_spheres_in_the_crystal_μB": [{"Co": 1.45}, {"Co": 1.45}]}, "ground_state": {"method": "r²SCAN", "program": "dft", "energy_above_hull_meV_per_atom": 0, "magnetic_order": "antiferromagnetic"}, "notes_on_the_results": {"notes": ["Another cut of this face gives 2.63 J/m², as the mean of its two sides.", "Another cut of this face gives 2.73 J/m²."]}, "run_times": {"this_property": ["The learned potential PET-OMat, first guess at the structure, which DFT may not use (8 atoms): 10 s on 4 vCPUs (AMD EPYC).", "The learned potential PET-OMat, screening and relaxations of candidate slabs, 4 runs (at most 96 atoms): from 17 s (1 face) to 2.6 min (13 faces) on 16 vCPUs (AMD EPYC), summing to 4.2 min.", "r²SCAN relaxation in a fixed cell, 6 runs (spin-polarised, cell with vacuum): from 99 s (24 atoms, 45 k-points, 6 steps) to 6.3 min (24 atoms, 54 k-points, 5 steps) on 16 vCPUs, summing to 21 min.", "r²SCAN single point, 10 runs (spin-polarised): from 76 s (8 atoms, 1,755 k-points) to 5.1 min (24 atoms, 104 k-points, cell with vacuum) on 16 vCPUs, summing to 28 min.", "Together these used 14 vCPU-hours.", "These runs were for 6 cuts of its faces together."]}}